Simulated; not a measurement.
{"formula": "CaNiPt", "space_group": "Imma", "property": "electric field gradients and quadrupole couplings", "method": {"name": "r²SCAN", "program": "our DFT code", "known_error": "These runs use's own PAW data, which differ from the ground state's."}, "notes": ["The gradients are for atoms at rest. Vzz is the tensor's principal value of largest size. A coupling is the size of eQVzz/h, for the isotope's tabulated quadrupole moment Q (Stone, IAEA, INDC(NDS)-0833, 2021).", "Spin–orbit coupling is left out, which can move the gradients at and beside Pt. In our tests it moved some heavy elements' by next to nothing, and Bi's in Bi₂Se₃ by over half.", "We haven't compared a gradient at Pt with measurement, so the known error doesn't cover it."], "caution": "Some of these results are doubtful; see the notes after them.", "structure": {"cell": {"a": 5.086, "b": 5.436, "c": 7.281}, "sites": [["Ca", "4e", 0, 0.25, 0.6217], ["Ni", "4c", 0.25, 0.25, 0.25], ["Pt", "4a", 0, 0, 0]], "relaxed_in": "r²SCAN", "starting_structure": "a calculated one from the Open Quantum Materials Database"}, "values": {"sites": {"Ca": {"Vzz_1e21_V_per_m2": -0.51, "asymmetry": 0.95, "isotope": "43Ca", "quadrupole_coupling_size_MHz": 0.502, "highest_NQR_line_MHz": 0.097}, "Ni": {"Vzz_1e21_V_per_m2": -1.62, "asymmetry": 0.61, "isotope": "61Ni", "quadrupole_coupling_size_MHz": 6.36, "highest_NQR_line_MHz": 3.37}, "Pt": {"Vzz_1e21_V_per_m2": -30.9, "asymmetry": 0.21, "Vzz_axis": "at 38° to its shortest bond (to Ni)"}}}, "ground_state": {"method": "r²SCAN", "program": "our DFT code", "energy_above_hull_meV_per_atom": 0, "magnetic_order": "none", "kind_of_order_is_decided_in_this_method": false}, "notes_on_the_results": {"notes": ["By Löwdin's projections in our DFT code, Pt's d orbitals hold 9.08 electrons, and dxy + dx²−y² − (dxz + dyz)/2 − dz² is +0.13, with z along the axis of Vzz. These counts move charge from anions to cations, so they compare only between sites with like neighbours, and to about 0.03 electron. A positive imbalance makes Vzz more positive, but uneven p orbitals, which aren't counted, often outweigh it.", "The gradient at Pt is what is left of large parts that cancel.", "The gradient at Ni is less sure than the known error says. In our repeats of gradients over 0.3 × 10²¹ V/m² that passed our other checks, our DFT code's and VASP's sizes differed by over a quarter at 17 of 48 sites of Ni, against 4% of the sites of most other elements.", "At Ca and Ni, a coarser mesh of k-points may change the gradient by up to a quarter, or by 0.04 × 10²¹ V/m² where it is small.", "Where the asymmetry is near 1, Vzz's sign and axis say little."]}, "run_times": {"this_property": ["Our DFT code, r²SCAN single point with electric field gradients (6 atoms, 16×16×16 k-mesh): 85 s on 4 vCPUs (Intel Xeon).", "Our DFT code, r²SCAN single point with electric field gradients on a coarser k-mesh as a check (6 atoms, 2,000 k-points): 55 s on 4 vCPUs (Intel Xeon).", "Our DFT code, r²SCAN single point (6 atoms, 10×10×10 k-mesh): 29 s on 4 vCPUs (AMD EPYC).", "Together these used 11 vCPU-minutes."]}}